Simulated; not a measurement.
{"formula": "Ge2MoF8", "space_group": "P-1", "property": "a calculation that gave no result", "of": {"calculation": "magnetocrystalline anisotropy", "settings": {"functional": "r2SCAN", "self-consistent": false}}, "method": {"name": "magnetocrystalline anisotropy, for the crystal as relaxed in r²SCAN+U+rVV10 (U = 2.7 eV on Mo)", "program": "dft"}, "notes": ["The remaining notes are on the crystal's structure and ground state.", "r²SCAN+U+rVV10 can choose the wrong magnetic order, or give one to a crystal that really has none."], "caution": "The crystal's structure or ground state is in some doubt; see the notes after the results.", "structure": {"cell": {"a": 4.921, "b": 5.304, "c": 6.498, "alpha": 75.03, "beta": 72.01, "gamma": 87.57}, "sites": [["Ge", "2i", 0.2868, 0.3976, 0.3298], ["Mo", "1a", 0, 0, 0], ["F", "2i", 0.093, 0.6989, 0.5282], ["F", "2i", 0.1708, 0.6453, 0.086], ["F", "2i", 0.249, 0.144, 0.1287], ["F", "2i", 0.29, 0.0922, 0.7156]], "relaxed_in": "r²SCAN+U+rVV10 (U = 2.7 eV on Mo)", "starting_structure": "a calculated one from the Alexandria database"}, "ground_state": {"method": "r²SCAN+U+rVV10", "program": "dft", "energy_above_hull_meV_per_atom": 106, "magnetic_order": "ferromagnetic", "kind_of_order_is_decided_in_this_method": false}, "notes_on_the_results": {"notes": ["The anisotropy is not settled, since second variation couldn't be solved, and self-consistent runs alone aren't made for an order of so low a symmetry. The finest k-mesh has 112 points, with a smearing of 0.05 eV.", "The remaining notes are on the crystal's structure and ground state.", "The crystal's relaxation moved far from the starting structure.", "The magnetic order is undecided, since the lowest states are too close to rank with confidence.", "The gap depends on the order: in r²SCAN+U+rVV10 and on the same k-points, another state, with opposed spins and no net moment, has a gap that is 0.14 eV wider.", "The gap in r²SCAN+U+rVV10 may be too narrow, but a U on Mo or W can also open a gap in a crystal that is really a metal."]}, "run_times": {"this_calculation": ["r²SCAN single point with force-theorem magnetic anisotropy, stopped by an error (11 atoms, 75 k-points, spin-polarised): 21 s on 16 vCPUs (AMD EPYC).", "r²SCAN single point (11 atoms, 75 k-points, spin-polarised): 26 s on 4 vCPUs (AMD EPYC).", "r²SCAN single point (11 atoms, 112 k-points, spin-polarised): 16 s on 16 vCPUs (AMD EPYC).", "pymatgen, Ewald sums of magnetic dipoles: 1 s on 4 vCPUs (AMD EPYC).", "Together these used 12 vCPU-minutes."]}}